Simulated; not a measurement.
{"film": "amorphous In–Sn oxide (In:Sn = 1:1)", "defect": "one added H", "series": "Added H atoms in amorphous In–Sn oxide (In:Sn = 1:1), from site to site", "method": "Plane-wave PAW DFT in our DFT code, at the one k-point (¼, ¼, ¼) and at the film's own fixed lattice. r²SCAN found the structures, with the middle of a smooth cutoff at 330 eV in the searches and then at 540 eV. HSE06, DD-PBE0 and HISS are single points at those structures, at 510 eV. DD-PBE0 has 1/ε∞ = 0.252 of exact exchange, by the film's calculated ε∞, and HISS is a double range-separated hybrid. An even number of electrons was relaxed without spin, and then tested for a lower magnetic state in r²SCAN, but in the hybrids only at saddles with a narrow gap. \"HSE06, relaxed\" is no single point, but has each structure converged again in HSE06. At each charge DFT relaxed starting structures about the site, and for a full shell that stayed there a learned potential proposed more. The lowest form at the site was taken, which needn't be the lowest in the cell. Where hops were searched, it then settled, step by step, into any lower minimum that it reaches with its electrons kept, either over less than 0.2 eV or, if that minimum is no hop away, by a way no higher than its lowest hop. Values are for the settled form unless they say otherwise. H was searched throughout one sphere, of radius 3.5 Å about an O, so its forms lie at different places. At +1 it's a hydroxyl. At −1 it was searched as H⁻ on metal, and separately as a hydroxyl beside two electrons that metals trap within 4.2 Å of the H, and a level takes the lower of those in each method unless it says otherwise. That second search mostly began by drawing two metals together as the O between them made way, or by making room for a lone pair on any Sn, Sb or Ge. It had no learned potential, hops or settling, so how fast its form arises is unknown, and charge 0 wasn't started from it. A hop moves an O or H by over 1.5 Å to another site, or changes what an H is bonded to. It keeps any trapped electrons at every minimum and saddle on its way, and in r²SCAN has a barrier back of at least 0.15 eV. Its barrier is r²SCAN's highest saddle over the start, with no zero-point energy or correction for images. Where it has several, those within 0.1 eV of that one were tested too, and some lower ones, as where its prefactor is large. Its rate adds the waiting time over any of them that lengthens the wait by a quarter or more in some method. An untested one may still be the slowest. A rate is along that one way, and counts no time in any minimum but the start. A hop's end may fall further. A single hop may be undone, so these aren't the activation energies of diffusion. Climbing-image nudged elastic bands (NEBs) ran towards the likeliest neighbouring minima. A saddle was sought at each hump, and any that converged was relaxed down both sides, until saddles, or NEBs with no hump, joined the two ends, or a few rounds had run. The lowest hops found are given, with each sort of end in turn. Rates are from harmonic transition-state theory with quantum modes and no thermal expansion, times Skodje and Truhlar's tunnelling factor for a parabolic barrier. A prefactor is one saddle's rate divided by exp(−barrier/kT), so it includes the zero-point energy, which the barrier leaves out. Every method's rate has r²SCAN's prefactor, in which any other mode within 15 cm⁻¹ of zero counts as 15. The modes are the whole cell's, at the lower cutoff. Structures and charges are r²SCAN's. A metal counts as bonded to O and to H within 2.65 and 2.45 Å for In and 2.6 and 2.35 Å for Sn. A bond to O is broken or made if it passes that by 0.15 Å on both sides. Coordinates are in Å from the O, the vacant site, the H or the middle of two H.", "film's_making": "The film is modelled by 6 cubic and periodic cells of 154 atoms, with no surface and no hydrogen of their own. They're fully oxidised (In at +3, Sn at +4), so no cation dopes them, and they have no carriers. A learned potential cooled each from a melt, at 30 K/ps from 1,900 to 700 K, at no pressure. Its cations began mixed at random, and cells so small can't show whether they would separate. 1 more of this film's cells was dropped for beginning to crystallise. r²SCAN relaxed the cells to zero pressure, though a cube keeps a shear stress, mostly of 1 to 2 GPa, and aged them: it put a vacancy (neutral, and +2) or a proton at each O, or a hydride beside each metal atom, relaxed, undid that and relaxed again, and kept forms that were over 0.04 eV lower with no O–O or metal–metal bond. A wider search can still find lower ones. A sputtered or ALD film isn't made so, and its structure may differ.", "known_errors": "A random sample of defects was repeated, across some tens of amorphous oxides of In or Sn with various other cations. At the same structures, 55 r²SCAN barriers differed in VASP by 0.04 eV (root mean square; 5% of their mean). Against the RPA at the same structures, 227 barriers differed by 14% of their mean in r²SCAN, 8% in HSE06, 7% in DD-PBE0 and 18% in HISS (root mean squares). On average r²SCAN's were 7% lower, and HISS's 7% higher. The following tests are of the same methods in amorphous In–Ga–Zn oxides, and not in this film. At 34 sites r²SCAN's search was repeated with twice the effort and another seed. Of their 50 lowest barriers, 37 stayed within 0.05 eV. The rest moved by a median of 24%, and three several-fold, mostly as the defect began in another form. At the full cutoff and with opposite finite differences, 12 hops' r²SCAN prefactors moved by 0.08 of a decade (root mean square; 20%), but the harmonic approximation itself wasn't tested. Converged again in cells eight times as large, in r²SCAN at the lower cutoff, 61 barriers moved by 0.10 eV (root mean square; 12% of their mean), and most where the defect rearranges the film widely. Nine more had saddles whose filled level lay over r²SCAN's conduction edge or within 0.3 eV of it, and at least four of those ionised. Even with their electrons kept at the defect, the nine fell by 25% on average (17% in HSE06 at those structures), and two by over 75%. ", "lab_check": "Nothing that this method gives for defects in this film has been checked against measurements. Against six measured amorphous oxides with Sn or Mg, HSE06's gaps were on average 31% too narrow, and HISS's and DD-PBE0's 12 and 15% off (root mean squares). What follows is of the same method in oxides of In, Ga and Zn alone. We found no measurement of single hops in a film, or of H⁻'s, so only H⁺'s long-range diffusion was tested. For H⁺ in crystalline In₂O₃, HSE06's diffusivity at 450 °C was 6 times the measured one, within our bar of 30 times, but its activation energy was 44% (0.21 eV) too high, which misses our bar of 25%. In amorphous InGaZnO₄, HSE06's diffusivity (a geometric mean of eight cells) was off from four measured ones by a factor of 12 (from the logarithms' root mean square), within the bar of 30, being about 12 times too low at 100 °C and 19 times too high at 400. Its activation energy was 54% (0.44 eV) over the slope through those four, which misses the bar of 25%, and the other methods' were 46 to 68% over. The search was widened after the first comparison, in which HSE06 had a factor of 14 and 61%. The four are from one study, by way of a later paper's figure, of films rich in H whose ratio we took to be 1:1:1, and don't lie on one line: deuterium's slope up to 200 °C is 0.89 eV, and H's from 300 °C is 1.29. In crystalline ZnO, where we set no bar as measured slopes disagree, HSE06's diffusivity at 300 °C was about 85 times two measured ones, which traps may lower. Models of films' anneals and transistors' drift that were built on like calculations have missed their tests against measurements.", "cell": {"atoms": "In28 Sn28 O98", "side_Å": 12.58, "film's_density_g/cm³": 6.7}, "site": "cell 4, site 102, an O that was chosen at random, apart from its cell's others", "charges": [{"charge": "+1", "start": {"hydrogen_is": "a hydroxyl", "hydrogen": [{"nearest_O_Å": 0.968, "next_O_Å": 2.36, "between_those_O_Å": 2.61, "nearest_O's_metals": "Sn at 2.18 Å (6 O), In at 2.21 Å (6 O), In at 2.61 Å (6 O)", "Bader_charge_e": 0.58}]}, "search": "12 relaxations at neighbouring places, 26 NEBs and 25 saddles", "hops": [{"hop": "the proton moves to another O", "saddles_on_the_way": 2, "at_the_highest": "H turns on its O", "H_moves_Å": [3.19], "film's_change": {"furthest_move": "O by 1.12 Å", "move_over_0.5_Å": "1 O", "bonds_broken": "1 In–O and 1 Sn–O", "bonds_made": "1 In–O"}, "saddle": {"its_unstable_mode_moves_most": "H", "hydrogen": [{"nearest_O_Å": 0.966, "next_O_Å": 2.04, "between_those_O_Å": 2.85, "nearest_O's_metals": "In at 2.15 Å (5 O), Sn at 2.17 Å (6 O)", "Bader_charge_e": 0.58}], "atoms_within_3.5_Å_of_the_moving_H_xyz": "H 0.00 0.00 0.00; O 0.26 0.86 -0.35; O -1.47 -1.41 -0.21; O 2.07 -0.97 0.33; O -0.67 -0.54 2.15; In -1.53 1.14 -1.50; In 0.09 -2.32 0.77; Sn 2.22 1.02 0.57; In -2.64 -0.66 1.50; O 1.36 1.80 2.14; O -1.02 3.21 -0.54; O -2.12 -0.55 -2.65; O -3.10 1.22 0.83; In -0.08 3.16 1.34", "imaginary_wavenumber_cm⁻¹": 288}, "end": {"hydrogen_is": "a hydroxyl", "hydrogen": [{"nearest_O_Å": 1.014, "next_O_Å": 1.59, "between_those_O_Å": 2.56, "nearest_O's_metals": "Sn at 2.05 Å (6 O), In at 2.17 Å (6 O), In at 2.51 Å (5 O)", "Bader_charge_e": 0.63}]}, "end_over_the_start_eV": {"r²SCAN": 0.18, "HSE06": 0.15, "DD-PBE0": 0.15, "HISS": 0.12, "HSE06, relaxed": 0.16}, "barrier_eV": {"r²SCAN": 0.33, "HSE06": 0.29, "DD-PBE0": 0.29, "HISS": 0.24, "HSE06, relaxed": 0.29}, "barrier's_range_across_methods": {"eV": 0.09, "percent_of_their_mean": 32}, "zero-point_change_eV": 0.0, "rates": {"100 °C": {"prefactor_THz": 1.8, "log10_of_the_rate_per_second": {"r²SCAN": 7.8, "HSE06": 8.3, "DD-PBE0": 8.4, "HISS": 9.0, "HSE06, relaxed": 8.3}, "range_in_decades": 1.2, "H's_rate_over_D's": 1.4}, "250 °C": {"prefactor_THz": 1.8, "log10_of_the_rate_per_second": {"r²SCAN": 9.1, "HSE06": 9.5, "DD-PBE0": 9.5, "HISS": 10.0, "HSE06, relaxed": 9.5}, "range_in_decades": 0.9, "H's_rate_over_D's": 1.3}, "400 °C": {"prefactor_THz": 1.9, "log10_of_the_rate_per_second": {"r²SCAN": 9.8, "HSE06": 10.1, "DD-PBE0": 10.1, "HISS": 10.5, "HSE06, relaxed": 10.1}, "range_in_decades": 0.7, "H's_rate_over_D's": 1.3}}}, {"hop": "the proton moves to another O", "saddles_on_the_way": 1, "H_moves_Å": [1.83], "film's_change": {"furthest_move": "In by 0.41 Å", "bonds_broken": "1 Sn–O"}, "saddle": {"its_unstable_mode_moves_most": "H", "hydrogen": [{"nearest_O_Å": 1.225, "next_O_Å": 1.24, "between_those_O_Å": 2.43, "nearest_O's_metals": "Sn at 2.03 Å (5 O), In at 2.17 Å (6 O)", "Bader_charge_e": 0.6}], "atoms_within_3.5_Å_of_the_moving_H_xyz": "H 0.00 0.00 0.00; O -0.68 -0.41 0.94; O 0.67 0.75 -0.73; In -0.91 2.12 0.12; O -2.02 0.78 -1.09; Sn 0.66 -0.19 2.45; In -0.24 0.58 -2.66; O 0.16 2.01 1.91; In 2.77 0.22 -0.32; In -2.82 -0.38 0.59; O 2.49 0.07 1.79; O 1.13 -1.24 -2.68; O 0.66 -2.22 2.50; O -2.50 1.74 1.62; O 2.91 -1.91 -0.25", "imaginary_wavenumber_cm⁻¹": 982}, "end": {"hydrogen_is": "a hydroxyl", "hydrogen": [{"nearest_O_Å": 0.983, "next_O_Å": 1.93, "between_those_O_Å": 2.73, "nearest_O's_metals": "In at 2.21 Å (6 O), In at 2.30 Å (6 O), In at 2.41 Å (6 O)", "Bader_charge_e": 0.58}]}, "end_over_the_start_eV": {"r²SCAN": 0.11, "HSE06": 0.09, "DD-PBE0": 0.09, "HISS": 0.09, "HSE06, relaxed": 0.08}, "barrier_eV": {"r²SCAN": 0.35, "HSE06": 0.34, "DD-PBE0": 0.34, "HISS": 0.41, "HSE06, relaxed": 0.33}, "barrier's_range_across_methods": {"eV": 0.08, "percent_of_their_mean": 22}, "zero-point_change_eV": -0.11, "rates": {"100 °C": {"prefactor_THz": 170.0, "log10_of_the_rate_per_second": {"r²SCAN": 9.6, "HSE06": 9.7, "DD-PBE0": 9.6, "HISS": 8.7, "HSE06, relaxed": 9.8}, "range_in_decades": 1.0, "H's_rate_over_D's": 4.9}, "250 °C": {"prefactor_THz": 48.0, "log10_of_the_rate_per_second": {"r²SCAN": 10.3, "HSE06": 10.4, "DD-PBE0": 10.4, "HISS": 9.8, "HSE06, relaxed": 10.5}, "range_in_decades": 0.7, "H's_rate_over_D's": 3.2}, "400 °C": {"prefactor_THz": 25.0, "log10_of_the_rate_per_second": {"r²SCAN": 10.8, "HSE06": 10.9, "DD-PBE0": 10.8, "HISS": 10.3, "HSE06, relaxed": 10.9}, "range_in_decades": 0.6, "H's_rate_over_D's": 2.5}}}, {"hop": "the proton moves to another O", "saddles_on_the_way": 1, "H_moves_Å": [2.67], "film's_change": {"furthest_move": "O by 0.45 Å", "bonds_broken": "1 In–O and 1 Sn–O"}, "saddle": {"its_unstable_mode_moves_most": "H", "hydrogen": [{"nearest_O_Å": 1.195, "next_O_Å": 1.27, "between_those_O_Å": 2.41, "nearest_O's_metals": "In at 2.14 Å (5 O), In at 2.26 Å (6 O), In at 2.41 Å (6 O), In at 2.60 Å (7 O)", "Bader_charge_e": 0.6}], "atoms_within_3.5_Å_of_the_moving_H_xyz": "H 0.00 0.00 0.00; O -0.59 0.65 -0.81; O 0.28 -0.41 1.17; In -1.83 -0.34 1.25; In 0.46 2.19 0.25; O 2.10 1.18 -0.72; In 1.14 0.68 -2.50; O -1.22 1.86 1.81; O -2.31 -1.78 -0.33; Sn 1.82 -0.11 2.47; O 1.44 2.04 2.07; Sn -1.75 -1.64 -2.26; O -0.27 -0.72 -3.26; In -1.99 1.72 -2.22; O -0.07 -2.89 -1.96", "imaginary_wavenumber_cm⁻¹": 1089}, "end": {"hydrogen_is": "a hydroxyl", "hydrogen": [{"nearest_O_Å": 0.983, "next_O_Å": 1.77, "between_those_O_Å": 2.61, "nearest_O's_metals": "In at 2.14 Å (6 O), In at 2.15 Å (6 O), In at 2.34 Å (7 O)", "Bader_charge_e": 0.59}]}, "end_over_the_start_eV": {"r²SCAN": 0.54, "HSE06": 0.45, "DD-PBE0": 0.46, "HISS": 0.38, "HSE06, relaxed": 0.46}, "barrier_eV": {"r²SCAN": 1.05, "HSE06": 1.07, "DD-PBE0": 1.08, "HISS": 1.18, "HSE06, relaxed": 1.01}, "barrier's_range_across_methods": {"eV": 0.17, "percent_of_their_mean": 16}, "zero-point_change_eV": -0.14, "rates": {"100 °C": {"prefactor_THz": 2100.0, "log10_of_the_rate_per_second": {"r²SCAN": 1.1, "HSE06": 0.8, "DD-PBE0": 0.7, "HISS": -0.7, "HSE06, relaxed": 1.6}, "range_in_decades": 2.3, "H's_rate_over_D's": 6.0}, "250 °C": {"prefactor_THz": 430.0, "log10_of_the_rate_per_second": {"r²SCAN": 4.5, "HSE06": 4.3, "DD-PBE0": 4.2, "HISS": 3.2, "HSE06, relaxed": 4.9}, "range_in_decades": 1.7, "H's_rate_over_D's": 3.4}, "400 °C": {"prefactor_THz": 200.0, "log10_of_the_rate_per_second": {"r²SCAN": 6.5, "HSE06": 6.3, "DD-PBE0": 6.2, "HISS": 5.4, "HSE06, relaxed": 6.7}, "range_in_decades": 1.3, "H's_rate_over_D's": 2.6}}}]}, {"charge": "−1", "start": {"hydrogen_is": "H on metal", "hydrogen": [{"nearest_O_Å": 2.447, "its_metals": "Sn at 1.83 Å (5 O), In at 2.17 Å (5 O)", "Bader_charge_e": -0.46}]}, "search": "22 relaxations at neighbouring places, 13 NEBs and 20 saddles", "ionising": "It can give electrons to the conduction band, as it becomes a hydroxyl. In r²SCAN the lowest such way found has its top 0.67 eV over the start. That is only an upper bound, and has no rate, since the band lies well over its true edge at this k-point.", "hops": "None with a converged saddle and its electrons trapped all the way was found within about 2.5 eV, which doesn't show that there is none."}], "note_on_the_runs": "A run of rough relaxations has up to four, with the time of all and the steps of the longest.", "run_times": ["rough r²SCAN relaxations of a search, in our DFT code, 9 runs (155 atoms): 173 to 955 s each on 4 vCPUs (AMD EPYC, AMD EPYC 9755, Intel Xeon).", "rough r²SCAN bands, with their saddles and descents, in our DFT code, 39 runs (155 atoms): 189 to 4,990 s each on 4 vCPUs (AMD EPYC, AMD EPYC 9755, Intel Xeon).", "r²SCAN saddle search and single point, in our DFT code, 4 runs (155 atoms): 258 to 468 s each on 8 vCPUs (AMD EPYC, AMD EPYC 9755, Intel Xeon).", "single points in HSE06, DD-PBE0, HISS, with the search for lower states, in our DFT code, 6 runs (155 atoms): 35 to 65 s each on one H100.", "HSE06 saddle search and single point, in our DFT code, 3 runs (155 atoms): 27 to 54 s each on one H100.", "r²SCAN relaxation and single point, in our DFT code, 3 runs (155 atoms): 164 to 307 s each on 8 vCPUs (AMD EPYC, AMD EPYC 9755, Intel Xeon).", "HSE06 relaxation and single point, in our DFT code, 3 runs (155 atoms): 21 to 22 s each on one H100.", "the whole cell's rough r²SCAN force constants, by finite differences, in our DFT code, 5 runs (155 atoms): 164 to 187 s each on one H100.", "single points in r²SCAN, HSE06, DD-PBE0, HISS, with the search for lower states, in our DFT code, 2 runs (155 atoms): 38 to 41 s each on one H100."]}